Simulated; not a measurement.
{"formula": "BiHfSbO6", "space_group": "P-31c", "property": "electronic permittivity and Born charges", "method": {"name": "HSE06 perturbation theory, with the ions held, on the structure from r²SCAN", "program": "dft", "known_error": "In our tests of HSE06 on 19 crystals without moments, the electronic permittivity was typically 2% from the measured one, and at worst 35% too low."}, "notes": ["The indices and the reflectance, at normal incidence, hold well below the gap and above the vibrations, and the polarisability is by Clausius and Mossotti's relation. A single permittivity is a mean over directions, and the single index and the reflectance follow from the mean electronic permittivity. The principal indices are listed lowest first, and the birefringence is their spread.", "Tensors have x along a and y in the plane of a and b, and a Born tensor is that of the atom at its site's listed position, with a row for each direction of the field.", "The structure's stability wasn't tested in HSE06.", "The values leave out spin–orbit coupling.", "The remaining notes are on the crystal's structure and ground state.", "With spin–orbit coupling a gap in r²SCAN is usually too narrow, so it needn't be nearer the real one than the gap without."], "values": {"electronic_permittivity": 4.48, "refractive_index": 2.12, "principal_refractive_indices": [2.075, 2.139, 2.139], "birefringence": 0.064, "reflectance_below_the_gap": 0.129, "electronic_polarisability_Å3_per_formula_unit": 16.0, "electronic_permittivity_tensor": [[4.57, 0, 0], [0, 4.57, 0], [0, 0, 4.31]], "born_charges_e": [{"site": "Bi", "mean": 5.13, "tensor": [[4.95, 0, 0], [0, 4.95, 0], [0, 0, 5.47]]}, {"site": "Hf", "mean": 5.17, "tensor": [[5.67, 0, 0], [0, 5.67, 0], [0, 0, 4.19]]}, {"site": "Sb", "mean": 4.98, "tensor": [[5.29, 0, 0], [0, 5.29, 0], [0, 0, 4.35]]}, {"site": "O", "mean": -2.55, "tensor": [[-2.7, 0.06, 0.78], [0.04, -2.6, -1.09], [0.74, -1.08, -2.34]]}]}, "structure": {"cell": {"a": 5.406, "c": 9.839}, "sites": [["Bi", "2b", 0, 0, 0], ["Hf", "2c", "1/3", "2/3", 0.25], ["Sb", "2d", "2/3", "1/3", 0.25], ["O", "12i", 0.0133, 0.3714, 0.6392]], "relaxed_in": "r²SCAN", "starting_structure": "a calculated one from the Alexandria database"}, "ground_state": {"method": "r²SCAN", "program": "dft", "energy_above_hull_meV_per_atom": 78, "magnetic_order": "none"}, "notes_on_the_results": {"notes": ["The remaining notes are on the crystal's structure and ground state.", "Without spin–orbit coupling, a wide gap in r²SCAN of an oxide of Bi is typically within about 10% of the measured edge of absorption."]}, "run_times": {"this_property": ["HSE06 single point (18 atoms, 32 k-points): 13 s on 16 vCPUs (AMD EPYC).", "HSE06 DFPT permittivity and Born charges with their ground state (18 atoms, 32 k-points, further k-points of its own for the field's response): 73 s on 16 vCPUs (AMD EPYC).", "Together these used 23 vCPU-minutes."]}}